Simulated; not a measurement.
{"formula": "TiSi2", "space_group": "Fddd", "property": "core-level binding energy in X-ray photoemission", "of": {"line": "Si 2p3/2"}, "method": {"name": "HSE06 without the valence electrons' spin–orbit coupling, with a core electron lifted to the Fermi level on one atom in a supercell of 24 atoms, and the valence electrons relaxed (ΔSCF)", "program": "dft", "known_error": "In our tests without moments, this calculation in HSE06 missed 25 measured lines of B to Ti by 0.45 eV on average, mostly on the low side."}, "notes": ["The energies are the calculation's own, with no measured line to set their scale. In the supercell, the DFT code's search for a lower state of the electrons was off. Satellites, vibrations and surfaces are left out.", "The remaining notes are on the crystal's structure and ground state.", "A real form can lie above another if it is made at high pressure or temperature. DFT can also misrank two forms, as r²SCAN puts rutile above anatase, and hcp Co above bcc."], "structure": {"origin_choice": 2, "cell": {"a": 4.777, "b": 8.229, "c": 8.523}, "sites": [["Ti", "8a", 0.125, 0.125, 0.125], ["Si", "16f", 0.125, 0.4624, 0.125]], "relaxed_in": "r²SCAN", "starting_structure": "a measured one from the Crystallography Open Database"}, "values": {"binding_energy_from_the_fermi_level_eV": 98.98, "counted_from": "the Fermi level"}, "ground_state": {"method": "r²SCAN", "program": "dft", "energy_above_hull_meV_per_atom": 23, "magnetic_order": "none"}, "notes_on_the_results": {"notes": ["The same calculation in plain r²SCAN gives 100.66 eV. Part of that difference is the core's own, and alike in all of the element's crystals.", "The remaining notes are on the crystal's structure and ground state.", "The crystal lies 23 meV per atom above another structure of this formula, one from the Materials Project in space group Cmcm."]}, "run_times": {"this_property": ["HSE06 single point (6 atoms, 256 k-points): 35 s on 16 vCPUs (AMD EPYC).", "HSE06 ΔSCF core-level binding energy from a ground state and a spin-polarised core-hole run (24 atoms, 4×4×4 k-mesh): 15 min on 16 vCPUs (AMD EPYC).", "r²SCAN single point (6 atoms, 256 k-points): 5 s on 4 vCPUs (AMD EPYC).", "r²SCAN ΔSCF core-level binding energy from a ground state and a spin-polarised core-hole run (24 atoms, 4×4×4 k-mesh): 28 s on 16 vCPUs (AMD EPYC).", "Together these used 4.3 vCPU-hours."]}}